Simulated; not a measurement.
{"formula": "EuCuTeF", "space_group": "P4/nmm", "property": "Bader charges", "method": {"name": "r²SCAN, with Bader's analysis of the density", "program": "our DFT code", "known_error": "In our tests on over 100 crystals, our DFT code's and VASP's mean charges of an element differed by 0.01 e in the median, and by about 0.3 e at most, in perchlorates, where our DFT code's match a calculation with all the electrons."}, "notes": ["A Bader charge is not an oxidation state: in a salt it's usually smaller, and in an alloy it also counts how the atoms share the space.", "Our own script averages the atoms' charges, and gives any maximum of the density on a bond between two like atoms of a non-metal or metalloid to those atoms.", "The values leave out spin–orbit coupling.", "The remaining notes are on the crystal's structure and ground state.", "r²SCAN can make the volume of a compound of divalent Eu 5% too small.", "r²SCAN puts europium's filled 4f states too high, so the real gap may be much wider than r²SCAN's.", "With spin–orbit coupling a gap in r²SCAN is usually too narrow, so it needn't be nearer the real one than the gap without.", "r²SCAN can choose the wrong magnetic order, or give one to a crystal that really has none."], "caution": "The crystal's structure or ground state is in some doubt; see the notes after the results.", "values": {"mean_charges_e": {"Eu": 1.56, "Cu": 0.21, "Te": -0.92, "F": -0.86}, "mean_basin_volumes_Å3": {"Eu": 19.2, "Cu": 14.8, "Te": 33.4, "F": 13.5}}, "structure": {"origin_choice": 2, "cell": {"a": 4.205, "c": 9.148}, "sites": [["Eu", "2c", 0.25, 0.25, 0.3493], ["Cu", "2a", 0.75, 0.25, 0], ["Te", "2c", 0.25, 0.25, 0.8232], ["F", "2b", 0.75, 0.25, 0.5]], "relaxed_in": "r²SCAN", "starting_structure": "a calculated one from the Materials Project"}, "ground_state": {"method": "r²SCAN", "program": "our DFT code", "energy_above_hull_meV_per_atom": 37, "magnetic_order": "ferromagnetic", "kind_of_order_is_decided_in_this_method": false}, "notes_on_the_results": {"notes": ["The remaining notes are on the crystal's structure and ground state.", "Going by its formulas, the lowest mixture of competing phases holds more trivalent Eu than the crystal does. r²SCAN binds that ion too weakly, and so puts the crystal too low against that mixture.", "The magnetic order is undecided, since the lowest states are too close to rank with confidence.", "The gap depends on the order: in r²SCAN and on the same k-points, another state, with opposed spins and no net moment, has a gap that is 0.06 eV wider."]}, "run_times": {"this_property": ["Our DFT code, r²SCAN single point with Bader charges (8 atoms, 256 k-points, spin-polarised): 50 s on 4 vCPUs (AMD EPYC)."]}}